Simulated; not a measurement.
{"formula": "La4Au9Al13", "space_group": "P-6m2", "property": "relaxed structure and formation energy", "method": {"name": "r²SCAN", "program": "our DFT code", "known_error": "On alloys and other crystals with few anions or none in our tests, it missed measured formation enthalpies by 0.05 eV per atom and volumes by 1.5% on average. Its competing phases and elements may have used any of our builds. Put on one zero, their energies agreed within 0.13 meV per atom in nine of ten, but about one magnetic run in fifty ended in another state."}, "notes": ["A learned potential took the relaxation's first steps, and DFT finished it. No distortion of lower symmetry was looked for, except any that an order of spins or orbitals brings, so the crystal may be unstable against one.", "The values with spin–orbit coupling rest on a further run, with no atom moved. All the others leave it out. In our tests on six compounds, our DFT code and VASP differed by 0.01 eV per atom on average in the coupling's effect on the formation energy.", "The hull is built from a list of measured and predicted phases of these elements, in the same method. Most of those were relaxed by a learned potential and then loosely by DFT, which in a few left the potential's cell as it was.", "In our tests the cohesive energies of 22 transition metals missed by 0.4 eV per atom on average, and a compound carries its elements' errors in proportion.", "The states at the Fermi level are averaged over about 0.1 eV.", "A label such as La1 counts that element's sites, in the structure's order.", "The formation energy is relative to double hcp La, fcc Au and fcc Al.", "Our list of phases has no other structure of this formula, so none was compared."], "structure": {"cell": {"a": 11.726, "c": 4.287}, "sites": [["La", "1a", 0, 0, 0], ["La", "3k", 0.4627, 0.5373, 0.5], ["Au", "3j", 0.2077, 0.7923, 0], ["Au", "3j", 0.5816, 0.4184, 0], ["Au", "3k", 0.8753, 0.1247, 0.5], ["Al", "1c", "1/3", "2/3", 0], ["Al", "3k", 0.1346, 0.8654, 0.5], ["Al", "3k", 0.7486, 0.2514, 0.5], ["Al", "6l", 0.3232, 0.0432, 0]], "relaxed_in": "r²SCAN", "before_relaxation": {"source": "a guess, made by putting other elements into another crystal's structure, and relaxing or resizing it with learned potentials", "space_group": "P-6m2", "cell": {"a": 11.683, "c": 4.3}, "sites": [["La", "1a", 0, 0, 0], ["La", "3k", 0.463, 0.537, 0.5], ["Au", "3j", 0.2065, 0.7935, 0], ["Au", "3j", 0.583, 0.417, 0], ["Au", "3k", 0.8742, 0.1258, 0.5], ["Al", "1c", "1/3", "2/3", 0], ["Al", "3k", 0.134, 0.866, 0.5], ["Al", "3k", 0.7476, 0.2524, 0.5], ["Al", "6l", 0.3235, 0.0435, 0]]}}, "values": {"formation_energy_eV_per_atom": -0.749, "energy_above_hull_meV_per_atom": 0, "cohesive_energy_eV_per_atom": 4.33, "band_gap_eV": 0.0, "states_at_fermi_level_per_eV_per_atom": 0.38, "unenhanced_sommerfeld_coefficient_mJ_per_K2_per_mol_of_atoms": 0.89, "density_g_per_cm3": 8.71, "volume_Å3_per_atom": 19.64, "magnetic_order": "none", "formation_energy_with_spin_orbit_eV_per_atom": -0.785, "band_gap_with_spin_orbit_eV": 0.0, "states_at_fermi_level_with_spin_orbit_per_eV_per_atom": 0.37, "dimensions_of_bonding": 3, "is_polar": false, "nearest_neighbours_Å": {"Au–Al": 2.55, "La–Au": 3.23}, "neighbours": {"La1": "6 Au at 3.32 Å and 12 Al (6 at 3.47 and 6 at 3.56 Å)", "La2": "6 Au (2 at 3.23 and 4 at 3.36 Å) and 10 Al at 3.38 to 3.61 Å", "Au1": "5 Al (3 at 2.55 and 2 at 2.61 Å) and 4 La at 3.36 Å", "Au2": "6 Al (2 at 2.63 and 4 at 2.73 Å), 2 Au at 2.99 Å and 2 La at 3.23 Å", "Au3": "7 Al (1 at 2.57, 2 at 2.64 and 4 at 2.66 Å) and 2 La at 3.32 Å", "Al1": "3 Au at 2.55 Å and 6 La at 3.39 Å", "Al2": "4 Au (2 at 2.61 and 2 at 2.64 Å), 4 Al at 3.04 Å and 4 La (2 at 3.47 and 2 at 3.55 Å) [distorted cuboctahedron]", "Al3": "5 Au (1 at 2.57 and 4 at 2.73 Å), 6 Al (2 at 2.88 and 4 at 3.14 Å) and 2 La at 3.61 Å", "Al4": "4 Au (1 at 2.55, 1 at 2.63 and 2 at 2.66 Å), 5 Al (1 at 2.78, 2 at 3.04 and 2 at 3.14 Å) and 3 La (2 at 3.38 and 1 at 3.56 Å)"}, "lowest_mixture_of_other_formulas": [{"formula": "LaAu2Al2", "space_group": "P4/nmm", "share_of_atoms": 0.385, "formation_energy_eV_per_atom": -0.83, "structure_is_by_analogy": true}, {"formula": "La2Au3Al5", "space_group": "Ibam", "share_of_atoms": 0.385, "formation_energy_eV_per_atom": -0.779, "structure_is_from": "OQMD"}, {"formula": "AuAl2", "space_group": "Fm-3m", "share_of_atoms": 0.231, "formation_energy_eV_per_atom": -0.483, "structure_is_from": "the Materials Project"}], "energy_above_that_mixture_meV_per_atom": -19}, "notes_on_the_results": {"notes": ["The relaxed crystal is itself among the listed phases, one built by analogy with a form of Sr₄Au₉In₁₃.", "No lower state came from starting with parallel spins."]}, "run_times": {"relaxation_and_ground_state": ["The learned potential PET-MAD, first guess at the structure, which DFT may not use (26 atoms): 10 s on 4 vCPUs (AMD EPYC).", "Our DFT code, r²SCAN single point, 2 runs (26 atoms): 22 s (72 k-points, light settings) and 49 s (24 k-points, spin-polarised) on 4 vCPUs (AMD EPYC).", "Our DFT code, r²SCAN single point, 3 runs (26 atoms): from 22 s (300 k-points) to 35 s (72 k-points, spin-polarised, light settings) on 16 vCPUs, summing to 80 s.", "Our DFT code, r²SCAN relaxation (26 atoms, 144 k-points, 5 steps): 25 s on 16 vCPUs (AMD EPYC).", "Our DFT code, r²SCAN single point with band energies (26 atoms, 144 k-points, bands at 68 k-points): 53 s on 16 vCPUs (Intel Xeon).", "Our DFT code, r²SCAN single point with density of states (26 atoms, 63 k-points, 504-point k-mesh for the density of states): 20 s on 16 vCPUs (AMD EPYC).", "Our DFT code, r²SCAN+SOC single point with density of states (26 atoms, 63 k-points, 504-point k-mesh for the density of states): 89 s on 16 vCPUs (AMD EPYC).", "Together these used 77 vCPU-minutes."]}}